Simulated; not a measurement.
{"formula": "Ni9Si4B2", "space_group": "I-42m", "property": "orbital make-up of the electronic states", "method": {"name": "r²SCAN, with Löwdin's projections of the states", "program": "our DFT code", "known_error": "In our tests on 61 crystals, our DFT code and VASP agreed within 0.05 eV on a centre and 1 point on a share nine times in ten, but another choice of orbitals often changes a share by 10 to 60% of itself, and typically moves a centre by 0.1 eV, or by 0.3 for an early metal's d and 0.7 for a metal's p."}, "notes": ["Our DFT code projects the states on free atoms' orbitals, made orthogonal by Löwdin's method, and our own script averages over energy, so counts and shares are approximate.", "A shell's centre is the mean energy of the middle 80% of its filled states, over all its element's atoms, and its marks are the means around their 10% and 90% points. Its count includes its share of the bonds, so a formally empty shell has one too.", "Energies are from the Fermi level, and states are counted down to −12 eV, or −17 for Si 3p and B 2p. A shell may have gaps between its marks, so its centre is a mean and needn't be a level. Weight in a distant band can pull a mark far out, and the centre too.", "Densities of states are of both spins, and are converged to about 5%, except beside narrow peaks and in dips. Those at the Fermi level are averaged over about 0.1 eV, so beside a steep edge they take in its tail.", "The rest of the states lies in shells that aren't named, such as most elements' outer s, or in no orbital, as between the atoms. Most metals' empty p shells aren't projected on, so their neighbours' counts and shares take in part of that weight."], "values": {"filled_shells": {"Ni 3d": {"electrons_per_atom": 8.9, "centre_eV": -2.72, "lower_mark_eV": -5.0, "upper_mark_eV": -1.1}, "Si 3p": {"electrons_per_atom": 3.0, "centre_eV": -4.96, "lower_mark_eV": -8.4, "upper_mark_eV": -1.7}, "B 2p": {"electrons_per_atom": 2.7, "centre_eV": -5.61, "lower_mark_eV": -9.8, "upper_mark_eV": -1.9}}, "states_at_the_fermi_level_per_eV_per_atom": 0.33, "mean_states_per_eV_per_atom_in_ranges_from_the_fermi_level": {"−1.5 to 0 eV": 0.69, "−0.3 to 0 eV": 0.4, "0 to 0.3 eV": 0.26, "0 to 1.5 eV": 0.29}, "shares_at_the_fermi_level_percent": {"Ni 3d": 67, "Si 3p": 18, "B 2p": 6, "the rest": 9}, "states_at_the_fermi_level_per_eV_per_atom_of_its_element": {"Ni 3d": 0.37, "Si 3p": 0.22, "B 2p": 0.15}}, "structure": {"cell": {"a": 8.58, "c": 4.123}, "sites": [["Ni", "2a", 0, 0, 0], ["Ni", "16j", 0.0792, 0.2947, 0.2485], ["Si", "8i", 0.157, 0.157, 0.7182], ["B", "4c", 0, 0.5, 0]], "relaxed_in": "r²SCAN", "starting_structure": "a calculated one from the Materials Project"}, "ground_state": {"method": "r²SCAN", "program": "our DFT code", "energy_above_hull_meV_per_atom": 0, "magnetic_order": "none"}, "notes_on_the_results": {"notes": ["Within 1.5 eV of the Fermi level the density of states, per eV and atom and averaged over about 0.1 eV, is highest (1.34) at the lower end of that range. Within 1.5 eV of the Fermi level it is lowest (0.20) at +0.30 eV."]}, "run_times": {"this_property": ["Our DFT code, r²SCAN single point with density of states (15 atoms, 10×10×10 k-mesh, 18×18×18 k-mesh for the density of states): 95 s on 16 vCPUs (AMD EPYC)."]}}